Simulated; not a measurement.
{"material": "amorphous SiO₂/largely crystalline HfO₂ with an oxide layer of 75% In and 25% Ge", "family": "dipole layers between amorphous silica and largely crystalline hafnia", "design": {"dopant": "Ge", "codopant": "In", "share": 75}, "added_cations_1e14_per_cm2": {"Ge": 1.81, "In": 5.44}, "method": "Learned potentials made this structure. NEP89 quenched the two films, and PET-MAD relaxed them, and then, with every mass set to 25 u, melted the middle of the stack at 5000 K, held it at 3200 K for 4.5 ps, cooled it to 1400 K in 9 ps and then to 100 K, and relaxed it. r²SCAN at 500 eV (PAW, Γ point, dipole correction) then relaxed it for up to 12 steps, towards 0.12 eV/Å. Atoms tagged 0 stayed where the potentials put them, and those tagged 2 moved as one body. The undoped stacks' and crystalline oxides' values were calculated beforehand in the DFT code, with the same PAW files. A threshold shift is the vacuum step of a blank, which is the same stack with a layer of HfO₂, less this stack's.", "check_against_measurements": "This method missed its check: for six elements, differences between mean shifts were 0.32 V off, where 0.25 was allowed and predicting no change gives 0.44. That supports a large change's direction, and not its size. The other quantities are unchecked. No measured shift was compared for Ge. No measured shift was compared for In.", "limits": "There is no silicon channel, gate metal or fixed charge, and the layer was put at the interface by hand. The potentials have no explicit long-range electrostatics. PET-MAD's energies favour large dipoles more than r²SCAN's do, so it probably exaggerates differences between layers. The slab's free faces can set its gap. The melt's height is fixed by an assumed volume for each oxide, which the added thickness mostly repeats.", "note": "This is one small glass. Its step scatters from glass to glass by 0.6 to 1.2 V, depending on the layer, so only the mean of many is a prediction. A state's shares are as the DFT code divides it among the atoms, and another division would give other shares.", "zero_of_the_shifts": "The blank only adds HfO₂ to HfO₂, which should shift nothing, yet its vacuum step lies 0.26 ± 0.05 V from that of the stack with no layer, for an unknown cause. So the zero of these shifts is unsure by about that much, and those from the blank were mostly more negative than the measured ones. This layer's mean shift is negative from the blank and positive from the stack with no layer, so the calculation doesn't show which way it moves a threshold.", "threshold_shift_of_all_cells_V": {"mean": -0.143, "standard_error": 0.076, "cells": 127, "mean_from_the_stack_with_no_layer": 0.118}, "r2SCAN": {"vacuum_step_hafnia_less_silica_eV": -0.983, "slab_gap_eV": 2.823, "highest_filled_state_shares": {"O": 0.95, "Si": 0.0, "Hf": 0.05, "In": 0.0, "Ge": 0.0}, "lowest_empty_state_shares": {"O": 0.56, "Si": 0.04, "Hf": 0.03, "In": 0.36, "Ge": 0.02}, "threshold_shift_V": -0.024, "largest_force_left_eV_per_angstrom": 0.729, "dopants": {"Ge": {"effective_coordination_number": 4.08, "oxygen_bond_angstrom": 1.784, "share_of_its_oxygens_on_Si": 0.0, "share_of_its_oxygens_on_Hf": 0.5}, "In": {"effective_coordination_number": 4.45, "oxygen_bond_angstrom": 2.105, "share_of_its_oxygens_on_Si": 0.62, "share_of_its_oxygens_on_Hf": 0.5}}, "Si_O_Si_bridges": 38, "oxygens_on_one_Si": 20, "O_O_bonds": 0}, "structure_from_the_learned_potentials": {"cell_angstrom": [10.5, 10.5, 29.0], "elements": "O Si O Si O O O O O O Si O Si O O O O Si O Si O O O Si O O Si O O O O Si Si Si O O Si O Si O O O O O O O Si Si Si O Si O Si Si O Si O O O O Si O Si Si O O O O O O Si O O Hf O O Hf Hf Hf Hf O Hf O O Hf O Hf Hf Hf Hf O Hf O O O Hf O O Hf Hf O O O O O O O O O O O Hf Hf O O O O O Hf O Hf Hf O Hf Hf O O O Hf O O O O O O O Hf O O O O O O O In O In O O O O Ge O O O In In O O In O In Ge O O", "tags": "011100111010010010100100011001100000111000110001110100000111101111111011211212222112122221111221122112222122121211212221211211122221121111121211111111111111111111111", "positions_angstrom": [[3.092, 1.121, 7.677], [0.449, 9.429, 10.518], [1.638, 6.825, 12.956], [8.014, 10.281, 10.617], [2.183, 6.984, 5.886], [3.866, 6.94, 7.926], [3.167, 6.429, 17.441], [10.376, 7.96, 10.12], [0.633, 3.226, 11.89], [9.058, 6.115, 8.595], [9.098, 2.282, 15.801], [5.565, 9.463, 7.518], [1.804, 0.98, 8.642], [7.379, 6.667, 11.557], [3.583, 2.873, 5.863], [0.832, 9.074, 6.524], [8.924, 3.287, 10.599], [8.568, 6.41, 7.084], [1.862, 2.226, 9.718], [7.041, 9.083, 8.08], [3.903, 4.361, 8.16], [0.219, 5.32, 10.351], [1.005, 6.893, 8.197], [4.42, 4.039, 6.646], [9.868, 6.897, 6.195], [5.404, 6.086, 9.8], [3.46, 0.99, 13.373], [9.535, 0.22, 5.516], [8.294, 2.97, 8.145], [9.262, 5.008, 12.519], [2.502, 1.223, 12.044], [8.001, 0.454, 6.049], [0.483, 0.132, 6.251], [3.167, 1.306, 6.072], [6.786, 10.088, 5.311], [8.024, 4.979, 6.462], [0.565, 8.061, 13.173], [5.235, 5.069, 12.233], [3.939, 5.8, 16.149], [7.524, 7.674, 7.326], [7.779, 2.079, 5.87], [0.487, 0.898, 7.698], [7.28, 9.106, 9.696], [9.525, 7.568, 12.911], [7.997, 10.326, 7.578], [5.934, 3.531, 6.852], [3.774, 6.914, 6.282], [7.736, 2.726, 9.671], [2.0, 2.58, 11.311], [0.927, 9.217, 12.063], [7.532, 3.424, 6.794], [4.735, 7.405, 12.116], [3.947, 5.738, 9.033], [5.308, 9.598, 5.922], [4.627, 8.132, 5.57], [0.841, 7.464, 6.673], [4.285, 0.281, 5.504], [7.461, 1.177, 10.024], [9.632, 10.366, 10.45], [1.617, 10.112, 9.589], [9.992, 4.227, 11.314], [4.343, 5.45, 5.818], [10.424, 6.555, 9.346], [5.812, 6.356, 11.357], [4.086, 6.618, 14.744], [0.594, 8.765, 14.643], [3.125, 3.722, 11.703], [2.922, 5.951, 10.278], [6.331, 3.426, 10.047], [1.712, 0.873, 5.439], [8.429, 6.378, 12.795], [4.909, 1.664, 13.064], [3.729, 3.022, 21.682], [8.651, 9.868, 19.121], [3.598, 9.938, 13.825], [8.93, 8.269, 23.637], [0.797, 4.858, 16.385], [10.226, 3.017, 23.265], [2.315, 8.27, 22.164], [4.978, 3.018, 23.267], [6.45, 10.018, 21.875], [4.909, 2.931, 19.777], [7.769, 2.138, 14.866], [8.979, 6.517, 21.679], [8.345, 2.958, 19.122], [8.929, 1.271, 23.637], [10.226, 6.517, 23.265], [10.228, 10.017, 23.266], [7.563, 1.268, 22.161], [1.556, 3.114, 19.322], [2.308, 8.22, 20.001], [5.55, 9.592, 19.852], [10.118, 6.414, 15.646], [8.978, 10.017, 21.68], [3.68, 8.271, 23.64], [10.274, 7.88, 17.048], [4.985, 1.415, 16.452], [3.68, 4.774, 23.641], [2.314, 4.771, 22.165], [9.527, 5.896, 19.535], [8.833, 2.14, 17.395], [0.871, 4.768, 23.687], [3.68, 1.271, 23.64], [8.93, 4.77, 23.638], [1.201, 6.52, 21.876], [10.476, 0.047, 19.001], [8.98, 3.018, 21.679], [6.123, 8.267, 23.685], [10.168, 3.919, 19.512], [6.452, 3.017, 21.876], [2.798, 4.614, 15.687], [4.978, 10.017, 23.266], [3.197, 5.862, 12.216], [7.375, 8.608, 20.122], [6.122, 1.268, 23.688], [1.355, 8.925, 17.257], [1.201, 3.018, 21.878], [1.201, 10.02, 21.877], [7.564, 4.768, 22.162], [5.36, 1.062, 20.08], [2.313, 1.269, 22.165], [3.424, 6.54, 19.451], [1.199, 3.147, 17.333], [7.563, 8.268, 22.162], [1.842, 9.965, 18.992], [2.243, 4.847, 20.063], [0.484, 5.998, 17.988], [3.729, 10.019, 21.681], [4.977, 6.517, 23.265], [6.45, 6.518, 21.874], [3.73, 6.521, 21.681], [6.459, 3.402, 18.616], [8.736, 9.268, 16.982], [0.872, 8.268, 23.689], [7.464, 6.184, 14.066], [3.938, 9.852, 18.634], [6.308, 5.681, 18.489], [5.205, 7.466, 19.201], [9.61, 7.857, 19.002], [0.872, 1.267, 23.689], [2.118, 1.301, 20.03], [6.122, 4.767, 23.687], [7.044, 7.17, 16.994], [7.745, 4.99, 20.088], [8.143, 5.586, 15.827], [4.859, 5.036, 19.731], [5.222, 3.069, 11.671], [9.689, 3.822, 15.584], [2.526, 0.556, 17.03], [6.622, 9.961, 18.091], [2.553, 1.664, 14.587], [6.904, 8.885, 16.656], [3.473, 2.996, 18.465], [4.948, 8.982, 16.294], [8.348, 5.195, 17.856], [7.998, 0.308, 14.034], [4.962, 8.419, 14.16], [8.006, 1.181, 19.966], [6.96, 9.189, 14.853], [1.311, 0.023, 15.409], [9.975, 1.008, 15.182], [3.268, 2.615, 16.401], [4.289, 10.456, 17.019], [5.319, 5.155, 16.739], [7.632, 10.133, 12.174]]}, "structure_after_r2SCAN": {"cell_angstrom": [10.5, 10.5, 29.0], "elements": "O Si O Si O O O O O O Si O Si O O O O Si O Si O O O Si O O Si O O O O Si Si Si O O Si O Si O O O O O O O Si Si Si O Si O Si Si O Si O O O O Si O Si Si O O O O O O Si O O Hf O O Hf Hf Hf Hf O Hf O O Hf O Hf Hf Hf Hf O Hf O O O Hf O O Hf Hf O O O O O O O O O O O Hf Hf O O O O O Hf O Hf Hf O Hf Hf O O O Hf O O O O O O O Hf O O O O O O O In O In O O O O Ge O O O In In O O In O In Ge O O", "tags": "011100111010010010100100011001100000111000110001110100000111101111111011211212222112122221111221122112222122121211212221211211122221121111121211111111111111111111111", "positions_angstrom": [[3.092, 1.121, 7.677], [0.41, 9.407, 10.547], [1.691, 6.715, 12.824], [7.917, 10.248, 10.604], [2.183, 6.984, 5.886], [3.866, 6.94, 7.926], [2.95, 5.614, 16.875], [10.426, 7.907, 10.148], [0.91, 3.238, 11.893], [9.058, 6.115, 8.595], [9.029, 2.128, 15.388], [5.565, 9.463, 7.518], [1.804, 0.98, 8.642], [7.481, 6.558, 11.304], [3.583, 2.873, 5.863], [0.832, 9.074, 6.524], [9.324, 2.954, 10.47], [8.568, 6.41, 7.084], [1.856, 2.282, 9.626], [7.041, 9.083, 8.08], [3.903, 4.361, 8.16], [0.274, 5.238, 10.266], [1.005, 6.893, 8.197], [4.42, 4.039, 6.646], [9.868, 6.897, 6.195], [5.462, 5.969, 9.653], [3.643, 0.689, 13.035], [9.535, 0.22, 5.516], [8.294, 2.97, 8.145], [9.257, 4.807, 12.337], [2.862, 1.109, 11.642], [8.001, 0.454, 6.049], [0.483, 0.132, 6.251], [3.167, 1.306, 6.072], [6.786, 10.088, 5.311], [8.024, 4.979, 6.462], [0.587, 7.894, 13.079], [5.399, 4.97, 12.149], [3.943, 5.235, 15.608], [7.524, 7.674, 7.326], [7.779, 2.079, 5.87], [0.487, 0.898, 7.698], [7.239, 9.068, 9.676], [9.587, 7.391, 12.718], [7.997, 10.326, 7.578], [5.934, 3.531, 6.852], [3.774, 6.914, 6.282], [7.937, 2.673, 9.689], [2.209, 2.536, 11.19], [0.914, 9.202, 12.103], [7.532, 3.424, 6.794], [4.82, 7.257, 11.888], [3.947, 5.738, 9.033], [5.308, 9.598, 5.922], [4.627, 8.132, 5.57], [0.841, 7.464, 6.673], [4.285, 0.281, 5.504], [7.446, 1.157, 9.954], [9.542, 10.268, 10.53], [1.549, 10.141, 9.618], [10.173, 4.077, 11.229], [4.343, 5.45, 5.818], [10.44, 6.518, 9.339], [5.912, 6.203, 11.184], [4.071, 6.188, 14.286], [0.623, 8.545, 14.584], [3.375, 3.6, 11.622], [2.973, 5.872, 10.296], [6.724, 3.558, 10.26], [1.712, 0.873, 5.439], [8.481, 6.234, 12.556], [5.156, 1.416, 12.988], [3.643, 2.44, 21.195], [8.578, 9.294, 18.713], [3.765, 9.642, 13.343], [8.843, 7.686, 23.15], [0.997, 4.575, 15.984], [10.14, 2.435, 22.778], [2.229, 7.688, 21.677], [4.892, 2.436, 22.78], [6.364, 9.436, 21.388], [4.889, 2.402, 19.322], [7.555, 2.347, 14.668], [8.892, 5.935, 21.192], [8.281, 2.444, 18.701], [8.843, 0.688, 23.15], [10.14, 5.935, 22.778], [10.141, 9.435, 22.779], [7.477, 0.686, 21.674], [1.473, 2.567, 18.802], [2.308, 7.633, 19.615], [5.433, 9.1, 19.368], [10.279, 6.109, 15.269], [8.892, 9.434, 21.193], [3.594, 7.689, 23.153], [10.416, 7.545, 16.7], [4.848, 0.731, 15.799], [3.594, 4.192, 23.154], [2.228, 4.189, 21.678], [9.46, 5.378, 19.068], [8.882, 1.762, 16.952], [0.784, 4.186, 23.2], [3.594, 0.689, 23.152], [8.844, 4.187, 23.151], [1.115, 5.938, 21.389], [10.442, -0.69, 18.31], [8.894, 2.436, 21.192], [6.037, 7.685, 23.198], [10.111, 3.372, 19.026], [6.365, 2.435, 21.389], [2.909, 4.054, 14.965], [4.891, 9.435, 22.779], [3.308, 5.7, 12.249], [7.226, 8.011, 19.634], [6.036, 0.685, 23.201], [1.674, 8.056, 17.137], [1.114, 2.436, 21.391], [1.115, 9.438, 21.39], [7.478, 4.186, 21.674], [5.366, 0.544, 19.718], [2.227, 0.687, 21.678], [3.303, 5.961, 18.942], [1.279, 2.77, 16.8], [7.477, 7.686, 21.675], [1.825, 9.368, 18.641], [2.194, 4.24, 19.572], [0.467, 5.518, 17.638], [3.643, 9.437, 21.194], [4.891, 5.935, 22.778], [6.364, 5.935, 21.388], [3.643, 5.939, 21.194], [6.401, 2.844, 18.118], [8.681, 8.752, 16.59], [0.786, 7.686, 23.202], [7.499, 6.098, 13.813], [3.848, 9.541, 18.151], [6.238, 5.201, 17.997], [5.016, 6.933, 18.603], [9.542, 7.325, 18.614], [0.786, 0.685, 23.202], [1.94, 0.768, 19.565], [6.036, 4.185, 23.2], [6.912, 6.71, 16.546], [7.66, 4.409, 19.615], [8.29, 5.236, 15.427], [4.787, 4.51, 19.225], [5.441, 2.972, 11.68], [9.777, 3.586, 15.212], [2.277, -0.005, 16.407], [6.58, 9.495, 17.693], [2.553, 1.362, 14.096], [6.9, 8.436, 16.287], [3.458, 2.326, 18.014], [4.743, 8.36, 15.914], [8.289, 4.78, 17.426], [6.951, 0.546, 13.878], [5.017, 8.072, 13.835], [8.015, 0.635, 19.489], [6.802, 9.022, 14.583], [0.993, 0.058, 14.716], [9.665, 0.896, 14.552], [3.306, 2.149, 15.957], [3.977, 9.845, 16.408], [5.296, 4.634, 16.242], [7.34, 10.134, 12.081]]}, "run_times": ["melt and quench of 2 cells with the learned potential PET-MAD, 64 runs (165 atoms): 2,403 to 6,592 s each on 4 vCPUs (AMD EPYC, Intel Xeon).", "r²SCAN relaxation, 128 runs (165 atoms): 144 to 1,420 s each on 16 vCPUs (AMD EPYC, Intel Xeon).", "HSE06 single point, 4 runs (165 atoms): 436 to 690 s each on 16 vCPUs (AMD EPYC, Intel Xeon)."]}